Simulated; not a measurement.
{"formula": "Sr3CoO5", "space_group": "I4/mcm", "property": "Bader charges", "method": {"name": "r²SCAN+U (U = 2.3 eV on Co), with Bader's analysis of the density", "program": "our DFT code", "known_error": "In our tests on over 100 crystals, our DFT code's and VASP's mean charges of an element differed by 0.01 e in the median, and by about 0.3 e at most, in perchlorates, where our DFT code's match a calculation with all the electrons."}, "notes": ["Sites are numbered by element in the order of the structure's list, and are given only where an element's atoms differ by 0.05 e or more.", "A Bader charge is not an oxidation state: in a salt it's usually smaller, and in an alloy it also counts how the atoms share the space.", "Our own script averages the atoms' charges, and gives any maximum of the density on a bond between two like atoms of a non-metal or metalloid to those atoms.", "The remaining notes are on the crystal's structure and ground state.", "In our tests on oxides, the gap in r²SCAN with a U missed measured ones by 0.5 eV on average, and was about as often too wide as too narrow.", "r²SCAN+U can choose the wrong magnetic order, or give one to a crystal that really has none."], "structure": {"cell": {"a": 6.858, "c": 11.219}, "sites": [["Sr", "4a", 0, 0, 0.25], ["Sr", "8h", 0.1745, 0.6745, 0], ["Co", "4b", 0, 0.5, 0.25], ["O", "4c", 0, 0, 0], ["O", "16l", 0.1441, 0.6441, 0.3486]], "relaxed_in": "r²SCAN+U (U = 2.3 eV on Co)", "starting_structure": "a guess, made by putting other elements into a known structure and scaling its cell"}, "values": {"mean_charges_e": {"Sr": 1.6, "Co": 1.65, "O": -1.29}, "charges_of_unlike_sites_e": {"Sr1": 1.64, "Sr2": 1.57, "O1": -1.47, "O2": -1.24}, "mean_basin_volumes_Å3": {"Sr": 16.3, "Co": 8.7, "O": 14.9}}, "ground_state": {"method": "r²SCAN+U", "program": "our DFT code", "energy_above_hull_meV_per_atom": 19, "magnetic_order": "antiferromagnetic"}, "run_times": {"this_property": ["Our DFT code, r²SCAN+U single point with Bader charges (36 atoms, 72 k-points, spin-polarised): 35 s on 16 vCPUs (AMD EPYC)."]}}